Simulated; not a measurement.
{"formula": "LaPd3Bi3", "space_group": "P6_3/m", "property": "plasma frequency and Fermi velocity", "method": {"name": "r²SCAN+rVV10", "program": "The DFT code and BoltzTraP2 26.3.1", "known_error": "In our tests on 28 metals, its plasma frequencies missed the measured ones by 13% in the median and were mostly too high, most of all in the magnets Fe and FeSn, at 1.7 and 2.6 times the measured."}, "notes": ["BoltzTraP2 interpolated the bands from 1360 irreducible k-points. The sums over the Fermi surface are at 300 K, without spin–orbit coupling. The plasma frequency is Drude's, unscreened. All electrons are taken to have one mean free path λ, which isn't calculated. Correlations that make electrons heavier are left out."], "values": {"plasma_frequency_eV": 2.77, "rms_fermi_velocity_1e5_m_per_s": 3.35, "resistivity_times_mean_free_path_1e-16_ohm_m2": 23.0, "lowest_plasma_frequency_eV": 2.48, "highest_plasma_frequency_eV": 3.27, "resistivity_times_mean_free_path_along_best_axis_1e-16_ohm_m2": 16.3, "resistivity_times_mean_free_path_along_worst_axis_1e-16_ohm_m2": 29.0}, "structure": {"cell": {"a": 9.104, "c": 4.746}, "sites": [["La", "2c", "1/3", "2/3", 0.25], ["Pd", "6h", 0.4658, 0.0721, 0.25], ["Bi", "6h", 0.291, 0.2529, 0.25]], "relaxed_in": "r²SCAN+rVV10", "starting_structure": "a calculated one from the Alexandria database"}, "ground_state": {"method": "r²SCAN+rVV10", "program": "dft", "energy_above_hull_meV_per_atom": 82, "magnetic_order": "none"}, "notes_on_the_results": {"notes": ["The plasma frequency is 2.48 eV in the ab plane and 3.27 along c, with a root mean square of 2.77. On their own k-mesh, these sums have 0.64 states per eV and atom at the Fermi level.", "The resistivity times λ is 29.0 × 10⁻¹⁶ Ω m² in the ab plane and 16.3 along c, with a harmonic mean of 23.0."]}, "run_times": {"this_property": ["r²SCAN+rVV10 single point with band energies, 10 runs (14 atoms, 225 k-points): from 10 s (bands at 30 k-points) to 66 s (bands at 320 k-points) on 16 vCPUs (Intel Xeon), summing to 7.4 min.", "BoltzTraP2, band interpolation and Boltzmann transport, 5 runs (14 atoms, 5 bands): from 3 s (30 irreducible k-points) to 12 s (1,360 irreducible k-points) on 4 vCPUs (AMD EPYC), summing to 26 s.", "Together these used 2.0 vCPU-hours."]}}